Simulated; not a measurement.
{"material": "amorphous Mg₀.₇Al₀.₃O₁.₁₅ on monolayer MoS₂", "family": "amorphous insulators on monolayer channels", "design": {"channel": "MoS2", "host": "Mg", "guest": "Al", "share": 0.3, "nitrogen": 0}, "what": "one periodic stack of amorphous Mg₀.₇Al₀.₃O₁.₁₅ and monolayer MoS₂, with two interfaces", "formula": "Al20Mg46Mo12H8O80S24", "method": "A stack is periodic, with one perfect trigonal prismatic sheet of 12 formula units between the two faces of a film of the insulator. The film was melted and quenched alone by the learned potential PET-MAD, with every mass set to 25 u, and four hydrogens on each face, which extra anions balance (two H₂O in an oxide). Restraints kept it within 21 Å, the anions apart, and each hydrogen on an anion near its face. That potential, with D3's dispersion, laid the sheet on the film and set the stack's height. Then r²SCAN+rVV10 relaxed its atoms for up to about eight steps at Γ, and r²SCAN at one other k-point lined up the sheet and the film's middle by the potentials at their atoms. The insulator's edges are medians over 6 cells of the glass alone, which PET-MAD quenched and r²SCAN relaxed. They are from PBE0 with 1/ε∞ of exact exchange, in one snapshot of PET-MAD's zero-point and 300 K vibrations. The sheet is cut from the 2H crystal, as r²SCAN+rVV10 relaxes that. Its edges are the free sheet's in HSE06, each moved as spin–orbit coupling moves r²SCAN's. The code is our DFT code, but for the crystal, the spin–orbit shifts and the glass's ε∞, which are VASP's.", "check_against_measurements": {"summary": "This method failed its check, against 20 barriers for holes by photoemission on MoS₂ and WS₂ of one or more layers. A change of insulator was 1.31 eV off (root mean square), where 0.5 was allowed and predicting no change gives 1.28. The values were 1.0 eV off, and the worst, one each of TiO₂ and ZnO, 2.5 eV. Three changes of channel on silica were 0.95 eV off, against 0.57. Six conduction edges by internal photoemission were from 0.4 eV too low to 1.4 eV too high. These figures are from before hydrogen was tethered to the anions in the melt. The channel's gap, which the barrier for electrons subtracts, is unchecked, as are the density, the permittivity and the bonds.", "properties": {}}, "caveats": ["The barriers rest on the dipoles of the film's faces, which the potential and the assumed amount of hydrogen set, and the standard errors leave that out. The potential feels no long-range field, and nothing keeps a film unpolarised. So a stack's barriers are for the film's middle, between faces whose own can differ by 2 eV. An insulator that is grown on a sheet may meet it quite differently, and its screening of the sheet's gap isn't included.", "A stack has a gap if r²SCAN gives it over 0.3 eV at its one k-point. The others are averaged in, and the mean is unsound if they are the majority.", "By our own rule, a cell is partly crystallised if its cations' strongest Bragg peak is over half a perfect crystal's. Glassy ones have 0.15 to 0.4 of it, and some lie between.", "The hybrid's gaps of these glasses can miss those of real films by about 2 eV either way. Silica's is 9.9 eV against a measured 8.9 (Afanas'ev and Stesmans, 2000).", "The quick quench leaves defects in some films, such as molecules of water, or silicon with under four anions."], "this_stack": {"electron_barrier_ev": 2.6, "hole_barrier_ev": 1.459, "r2scan_gap_at_one_k_point_ev": 1.308}, "mean_of_all_stacks": {"electron_barrier_ev": 3.014, "hole_barrier_ev": 1.044, "percent_with_a_gap": 100.0}, "partly_crystallised": false, "strongest_bragg_peak_of_the_cations": 0.199, "closest_pair_across_without_hydrogen": {"atoms": "S–O", "angstrom": 3.04}, "hydrogens_on_no_anion": 0, "oxygens_with_two_or_more_hydrogens": 0, "quench_ps": 15.6, "structure_from_learned_potential": {"lattice_angstrom": [[11.0, 0.0, 0.0], [-5.5, 9.526, 0.0], [0.0, 0.0, 25.238]], "sites_fractional": [["Mo", 0.1656, 0.6643, 0.0606], ["S", 0.8314, 0.331, 0.998], ["S", 0.8315, 0.3311, 0.12], ["Mo", 0.3318, 0.998, 0.06], ["S", 0.9996, 0.663, 0.9993], ["S", 0.9972, 0.6641, 0.1217], ["Mo", 0.1639, 0.1636, 0.0603], ["S", 0.8289, 0.8316, 0.9986], ["S", 0.8284, 0.8297, 0.1199], ["Mo", 0.3304, 0.4979, 0.0602], ["S", 0.9964, 0.1629, 0.9991], ["S", 0.9971, 0.1642, 0.1223], ["Mo", 0.498, 0.831, 0.0603], ["S", 0.1647, 0.4986, 0.9985], ["S", 0.1646, 0.4981, 0.1221], ["Mo", 0.498, 0.3308, 0.0599], ["S", 0.1649, 0.9978, 0.9983], ["S", 0.1648, 0.9974, 0.1215], ["Mo", 0.6619, 0.6619, 0.0595], ["S", 0.3306, 0.3308, 0.9987], ["S", 0.3309, 0.331, 0.1216], ["Mo", 0.8293, 0.9982, 0.0602], ["S", 0.4965, 0.6641, 0.9984], ["S", 0.4974, 0.6641, 0.1216], ["Mo", 0.6635, 0.1637, 0.0594], ["S", 0.3319, 0.8308, 0.9989], ["S", 0.3318, 0.8319, 0.122], ["Mo", 0.8302, 0.4974, 0.0596], ["S", 0.4973, 0.1643, 0.998], ["S", 0.4982, 0.1651, 0.1214], ["Mo", 0.9978, 0.8306, 0.0596], ["S", 0.6636, 0.4966, 0.9979], ["S", 0.6638, 0.4971, 0.1214], ["Mo", 0.9988, 0.3314, 0.0599], ["S", 0.6636, 0.9972, 0.9981], ["S", 0.6638, 0.9986, 0.1217], ["O", 0.1773, 0.1313, 0.5174], ["O", 0.9585, 0.9981, 0.5919], ["O", 0.7722, 0.322, 0.2375], ["Mg", 0.7029, 0.4907, 0.5627], ["Mg", 0.9243, 0.572, 0.3579], ["O", 0.4245, 0.6905, 0.6798], ["Mg", 0.1696, 0.299, 0.7379], ["O", 0.7417, 0.9656, 0.5081], ["O", 0.0662, 0.3187, 0.4345], ["O", 0.1183, 0.6065, 0.6088], ["Mg", 0.9223, 0.2955, 0.2761], ["O", 0.7978, 0.2985, 0.5041], ["O", 0.7972, 0.4051, 0.4075], ["Mg", 0.7716, 0.6812, 0.4476], ["O", 0.5089, 0.9144, 0.3547], ["Al", 0.1061, 0.2337, 0.3826], ["O", 0.1694, 0.1485, 0.8013], ["Al", 0.67, 0.5983, 0.6695], ["O", 0.6894, 0.8727, 0.6199], ["O", 0.9599, 0.8886, 0.2318], ["O", 0.5666, 0.5049, 0.3891], ["Al", 0.8487, 0.3082, 0.5708], ["Al", 0.627, 0.2394, 0.2813], ["Mg", 0.1429, 0.3017, 0.5072], ["Mg", 0.8911, 0.292, 0.3841], ["O", 0.7369, 0.1995, 0.3225], ["Mg", 0.8739, 0.9825, 0.4438], ["O", 0.9819, 0.2592, 0.5704], ["Mg", 0.2242, 0.35, 0.2791], ["Mg", 0.192, 0.5922, 0.5416], ["Al", 0.4219, 0.3089, 0.6586], ["Mg", 0.0224, 0.9662, 0.7707], ["O", 0.7594, 0.9497, 0.3064], ["Mg", 0.0786, 0.894, 0.3805], ["O", 0.0271, 0.0501, 0.6986], ["Al", 0.5698, 0.515, 0.3126], ["O", 0.3321, 0.2638, 0.718], ["O", 0.5499, 0.6755, 0.324], ["Mg", 0.1238, 0.5757, 0.2832], ["Mg", 0.5746, 0.8113, 0.4619], ["O", 0.7456, 0.6443, 0.2989], ["O", 0.4892, 0.3295, 0.8055], ["O", 0.0353, 0.4784, 0.3528], ["Mg", 0.4681, 0.5115, 0.8147], ["Mg", 0.7011, 0.8406, 0.7662], ["O", 0.2773, 0.3508, 0.3575], ["O", 0.4983, 0.4903, 0.6462], ["O", 0.9364, 0.8699, 0.3304], ["O", 0.7824, 0.0938, 0.4096], ["O", 0.8641, 0.9588, 0.8155], ["O", 0.0045, 0.7815, 0.7808], ["O", 0.1049, 0.2901, 0.8889], ["Mg", 0.3406, 0.523, 0.6312], ["Mg", 0.7406, 0.7949, 0.5515], ["O", 0.1098, 0.5775, 0.833], ["Mg", 0.1702, 0.4429, 0.839], ["O", 0.0945, 0.8329, 0.558], ["O", 0.4329, 0.4556, 0.2613], ["O", 0.4264, 0.0657, 0.5541], ["Mg", 0.8056, 0.1764, 0.7429], ["Mg", 0.201, 0.0395, 0.68], ["O", 0.9996, 0.207, 0.3271], ["O", 0.4591, 0.9478, 0.6517], ["Mg", 0.8057, 0.6415, 0.7671], ["O", 0.8881, 0.3492, 0.7022], ["O", 0.2933, 0.4822, 0.5523], ["O", 0.9033, 0.7288, 0.8925], ["O", 0.8299, 0.4413, 0.6023], ["O", 0.5053, 0.3866, 0.5457], ["Mg", 0.0085, 0.1515, 0.8354], ["Al", 0.3133, 0.6405, 0.7376], ["Mg", 0.0889, 0.1946, 0.6274], ["O", 0.7088, 0.1513, 0.5989], ["O", 0.6575, 0.6719, 0.8108], ["O", 0.0619, 0.5617, 0.4793], ["O", 0.5772, 0.3509, 0.3137], ["Mg", 0.3042, 0.7311, 0.8454], ["O", 0.5354, 0.2419, 0.6433], ["O", 0.1271, 0.8388, 0.6647], ["O", 0.3774, 0.8013, 0.7737], ["Mg", 0.6962, 0.1035, 0.4761], ["O", 0.913, 0.8595, 0.4952], ["Al", 0.8711, 0.4626, 0.4712], ["O", 0.1408, 0.6046, 0.7238], ["Mg", 0.357, 0.197, 0.5559], ["Mg", 0.9796, 0.4636, 0.7727], ["O", 0.4631, 0.0971, 0.2708], ["Mg", 0.4809, 0.9997, 0.7414], ["O", 0.3061, 0.02, 0.7482], ["O", 0.171, 0.3756, 0.6658], ["Mg", 0.3541, 0.1529, 0.3228], ["Mg", 0.1645, 0.7969, 0.7379], ["Al", 0.5636, 0.8645, 0.6651], ["O", 0.1047, 0.412, 0.2474], ["Mg", 0.2618, 0.1278, 0.4473], ["Mg", 0.2547, 0.815, 0.6126], ["O", 0.6847, 0.4751, 0.7132], ["O", 0.2245, 0.8357, 0.8749], ["O", 0.955, 0.7097, 0.4121], ["Al", 0.4322, 0.7274, 0.3431], ["Mg", 0.0429, 0.7498, 0.4836], ["Mg", 0.7923, 0.7952, 0.8623], ["O", 0.815, 0.4814, 0.8008], ["Al", 0.7389, 0.7935, 0.3373], ["O", 0.5023, 0.9554, 0.4623], ["O", 0.6577, 0.9651, 0.7236], ["O", 0.254, 0.948, 0.3451], ["O", 0.9988, 0.2838, 0.7858], ["O", 0.8145, 0.5695, 0.4998], ["O", 0.5852, 0.6589, 0.5043], ["O", 0.7238, 0.8109, 0.4081], ["Mg", 0.3934, 0.9807, 0.4021], ["O", 0.3126, 0.7134, 0.2961], ["Mg", 0.8711, 0.8915, 0.6573], ["Al", 0.6945, 0.0309, 0.3477], ["O", 0.3053, 0.4949, 0.7731], ["O", 0.7557, 0.7487, 0.7106], ["Mg", 0.3585, 0.9063, 0.2937], ["Al", 0.4421, 0.49, 0.5185], ["O", 0.3399, 0.3867, 0.4638], ["Al", 0.9209, 0.7531, 0.2783], ["O", 0.2407, 0.927, 0.4614], ["Al", 0.3663, 0.926, 0.5071], ["Al", 0.3336, 0.1816, 0.7773], ["O", 0.782, 0.6661, 0.6116], ["Mg", 0.0301, 0.697, 0.8485], ["O", 0.0028, 0.6583, 0.2865], ["O", 0.6325, 0.1992, 0.754], ["Al", 0.0473, 0.9605, 0.5419], ["Al", 0.6503, 0.3588, 0.776], ["O", 0.2694, 0.1861, 0.6224], ["Mg", 0.9708, 0.0338, 0.2894], ["O", 0.371, 0.5895, 0.8693], ["O", 0.1925, 0.1508, 0.2758], ["Mg", 0.1521, 0.5248, 0.416], ["Mg", 0.9813, 0.6785, 0.6114], ["Mg", 0.0596, 0.4694, 0.6647], ["Mg", 0.6, 0.3461, 0.3924], ["Al", 0.5323, 0.0989, 0.6105], ["O", 0.0836, 0.0752, 0.4092], ["Mg", 0.7307, 0.3478, 0.6708], ["O", 0.3341, 0.7843, 0.5451], ["O", 0.3655, 0.625, 0.4048], ["O", 0.4275, 0.1765, 0.4035], ["Mg", 0.8095, 0.0506, 0.5778], ["Al", 0.3971, 0.4757, 0.4032], ["H", 0.9368, 0.874, 0.1948], ["H", 0.4502, 0.5374, 0.2414], ["H", 0.2043, 0.1129, 0.243], ["H", 0.7778, 0.3662, 0.2041], ["H", 0.2528, 0.9189, 0.8951], ["H", 0.9144, 0.7216, 0.9298], ["H", 0.3874, 0.5905, 0.9069], ["H", 0.1587, 0.2846, 0.9176]]}, "structure_after_r2scan": {"lattice_angstrom": [[11.0, 0.0, 0.0], [-5.5, 9.526, 0.0], [0.0, 0.0, 25.238]], "sites_fractional": [["Mo", 0.1407, 0.6246, 0.063], ["S", 0.8075, 0.2921, 0.0], ["S", 0.8071, 0.2913, 0.1235], ["Mo", 0.3074, 0.9585, 0.0618], ["S", 0.975, 0.6239, 0.0009], ["S", 0.9728, 0.6252, 0.1245], ["Mo", 0.1394, 0.1244, 0.0622], ["S", 0.8044, 0.7924, 0.0007], ["S", 0.8047, 0.7898, 0.1227], ["Mo", 0.3051, 0.4581, 0.0627], ["S", 0.9722, 0.1243, 0.0007], ["S", 0.9738, 0.1258, 0.1246], ["Mo", 0.4736, 0.7919, 0.063], ["S", 0.1403, 0.4597, 0.0004], ["S", 0.1395, 0.4579, 0.125], ["Mo", 0.4734, 0.2914, 0.0621], ["S", 0.1404, 0.9587, 0.9999], ["S", 0.141, 0.9579, 0.1235], ["Mo", 0.6383, 0.623, 0.0621], ["S", 0.306, 0.292, 0.0006], ["S", 0.3061, 0.2908, 0.1243], ["Mo", 0.8059, 0.9592, 0.0627], ["S", 0.472, 0.6246, 0.001], ["S", 0.4727, 0.6241, 0.1247], ["Mo", 0.64, 0.1252, 0.0619], ["S", 0.3075, 0.7906, 0.0008], ["S", 0.3073, 0.7928, 0.1248], ["Mo", 0.8067, 0.4581, 0.0622], ["S", 0.4736, 0.1253, 0.9998], ["S", 0.4735, 0.1251, 0.124], ["Mo", 0.9735, 0.7914, 0.0617], ["S", 0.64, 0.4578, 0.0001], ["S", 0.6395, 0.4572, 0.1243], ["Mo", 0.9744, 0.2927, 0.0621], ["S", 0.6394, 0.9578, 0.0005], ["S", 0.64, 0.9598, 0.1247], ["O", 0.1821, 0.1405, 0.5169], ["O", 0.9633, 0.0054, 0.5916], ["O", 0.7928, 0.3608, 0.2413], ["Mg", 0.7081, 0.4997, 0.561], ["Mg", 0.9264, 0.5808, 0.3545], ["O", 0.4277, 0.6978, 0.6807], ["Mg", 0.1707, 0.3016, 0.7367], ["O", 0.749, 0.9762, 0.5076], ["O", 0.072, 0.3295, 0.4317], ["O", 0.1234, 0.6137, 0.6081], ["Mg", 0.9396, 0.3229, 0.2801], ["O", 0.8043, 0.3089, 0.5028], ["O", 0.8039, 0.4156, 0.4061], ["Mg", 0.7801, 0.6927, 0.4463], ["O", 0.5174, 0.926, 0.3531], ["Al", 0.1147, 0.2437, 0.381], ["O", 0.1745, 0.1548, 0.8032], ["Al", 0.6742, 0.6049, 0.6687], ["O", 0.6938, 0.8818, 0.6204], ["O", 0.9583, 0.8977, 0.2294], ["O", 0.5724, 0.5176, 0.3886], ["Al", 0.8537, 0.3172, 0.5696], ["Al", 0.6406, 0.258, 0.2813], ["Mg", 0.1483, 0.3117, 0.5056], ["Mg", 0.896, 0.3008, 0.3845], ["O", 0.7462, 0.2094, 0.3206], ["Mg", 0.8824, 0.9937, 0.4437], ["O", 0.9865, 0.2677, 0.5694], ["Mg", 0.2318, 0.359, 0.2776], ["Mg", 0.1974, 0.6006, 0.5407], ["Al", 0.4255, 0.3151, 0.659], ["Mg", 0.03, 0.972, 0.7712], ["O", 0.768, 0.9604, 0.3054], ["Mg", 0.089, 0.9057, 0.3789], ["O", 0.032, 0.0567, 0.6997], ["Al", 0.5772, 0.5272, 0.3125], ["O", 0.3347, 0.2685, 0.7183], ["O", 0.5598, 0.6887, 0.3218], ["Mg", 0.1372, 0.5943, 0.28], ["Mg", 0.5842, 0.824, 0.4622], ["O", 0.7556, 0.6533, 0.2997], ["O", 0.4938, 0.3369, 0.8058], ["O", 0.0367, 0.4844, 0.3477], ["Mg", 0.471, 0.5166, 0.8136], ["Mg", 0.7046, 0.8455, 0.766], ["O", 0.2863, 0.359, 0.3559], ["O", 0.5017, 0.4966, 0.6469], ["O", 0.9471, 0.8828, 0.3287], ["O", 0.7888, 0.1034, 0.4085], ["O", 0.8685, 0.9616, 0.816], ["O", 0.0056, 0.7844, 0.7815], ["O", 0.1023, 0.2895, 0.8912], ["Mg", 0.3443, 0.5301, 0.6313], ["Mg", 0.7465, 0.804, 0.5513], ["O", 0.1059, 0.5717, 0.8338], ["Mg", 0.1715, 0.4418, 0.839], ["O", 0.1, 0.8409, 0.5571], ["O", 0.442, 0.4686, 0.2602], ["O", 0.4308, 0.0737, 0.5539], ["Mg", 0.8068, 0.1805, 0.7429], ["Mg", 0.2052, 0.046, 0.6798], ["O", 0.0117, 0.2197, 0.3248], ["O", 0.4637, 0.9554, 0.6516], ["Mg", 0.8089, 0.6473, 0.7647], ["O", 0.8903, 0.3534, 0.7018], ["O", 0.2985, 0.4904, 0.5524], ["O", 0.9056, 0.7304, 0.8967], ["O", 0.8349, 0.4504, 0.6013], ["O", 0.5105, 0.3959, 0.5443], ["Mg", 0.0096, 0.1544, 0.8353], ["Al", 0.3152, 0.646, 0.738], ["Mg", 0.0955, 0.2045, 0.6252], ["O", 0.7133, 0.1609, 0.5981], ["O", 0.6616, 0.6754, 0.8105], ["O", 0.0682, 0.5713, 0.4771], ["O", 0.5827, 0.3622, 0.3141], ["Mg", 0.296, 0.7305, 0.8459], ["O", 0.5391, 0.248, 0.6441], ["O", 0.1313, 0.8451, 0.6647], ["O", 0.3744, 0.8055, 0.7749], ["Mg", 0.7029, 0.1133, 0.4755], ["O", 0.9202, 0.869, 0.4941], ["Al", 0.8776, 0.4731, 0.47], ["O", 0.1424, 0.6083, 0.724], ["Mg", 0.3625, 0.2063, 0.5555], ["Mg", 0.9824, 0.4646, 0.7717], ["O", 0.4786, 0.1145, 0.2676], ["Mg", 0.4834, 0.0062, 0.7427], ["O", 0.3081, 0.0257, 0.75], ["O", 0.1745, 0.3816, 0.6655], ["Mg", 0.3656, 0.1678, 0.3214], ["Mg", 0.1671, 0.8015, 0.7379], ["Al", 0.5666, 0.8714, 0.6653], ["O", 0.1177, 0.428, 0.2449], ["Mg", 0.268, 0.1365, 0.4471], ["Mg", 0.2592, 0.823, 0.6116], ["O", 0.6904, 0.4819, 0.7133], ["O", 0.2064, 0.8226, 0.8797], ["O", 0.964, 0.7196, 0.4094], ["Al", 0.441, 0.7393, 0.3406], ["Mg", 0.0503, 0.7601, 0.4819], ["Mg", 0.8009, 0.7962, 0.8602], ["O", 0.8211, 0.4918, 0.8023], ["Al", 0.748, 0.8053, 0.3368], ["O", 0.509, 0.9653, 0.4615], ["O", 0.6589, 0.9696, 0.7245], ["O", 0.2658, 0.9619, 0.343], ["O", 0.0008, 0.2859, 0.7857], ["O", 0.8211, 0.5798, 0.4984], ["O", 0.5901, 0.6691, 0.5037], ["O", 0.7324, 0.8224, 0.4072], ["Mg", 0.4018, 0.9922, 0.4014], ["O", 0.3261, 0.7301, 0.2921], ["Mg", 0.8769, 0.8995, 0.6573], ["Al", 0.7029, 0.0416, 0.3463], ["O", 0.307, 0.4994, 0.773], ["O", 0.759, 0.7549, 0.71], ["Mg", 0.3758, 0.9248, 0.2924], ["Al", 0.4471, 0.5001, 0.5179], ["O", 0.3441, 0.3993, 0.4629], ["Al", 0.9285, 0.766, 0.2769], ["O", 0.2478, 0.9365, 0.4602], ["Al", 0.3727, 0.9349, 0.5064], ["Al", 0.3381, 0.1893, 0.7777], ["O", 0.7853, 0.6737, 0.6109], ["Mg", 0.0113, 0.6775, 0.8468], ["O", 0.0087, 0.6684, 0.2814], ["O", 0.637, 0.2046, 0.7575], ["Al", 0.0529, 0.9688, 0.5414], ["Al", 0.6558, 0.3662, 0.7769], ["O", 0.2741, 0.1937, 0.6222], ["Mg", 0.9773, 0.0458, 0.2877], ["O", 0.3716, 0.5932, 0.8695], ["O", 0.2011, 0.1608, 0.2731], ["Mg", 0.1555, 0.5348, 0.4126], ["Mg", 0.9857, 0.6853, 0.6099], ["Mg", 0.0631, 0.4755, 0.6639], ["Mg", 0.6057, 0.3586, 0.3935], ["Al", 0.5366, 0.1063, 0.6104], ["O", 0.0915, 0.0859, 0.4081], ["Mg", 0.7362, 0.3563, 0.6692], ["O", 0.3403, 0.7927, 0.5441], ["O", 0.3671, 0.6323, 0.4003], ["O", 0.4347, 0.1877, 0.4033], ["Mg", 0.8139, 0.0593, 0.5778], ["Al", 0.402, 0.4857, 0.4022], ["H", 0.9152, 0.877, 0.195], ["H", 0.4552, 0.5537, 0.2437], ["H", 0.2161, 0.124, 0.2406], ["H", 0.82, 0.4525, 0.2276], ["H", 0.2382, 0.9203, 0.8848], ["H", 0.9753, 0.786, 0.9228], ["H", 0.3908, 0.595, 0.9069], ["H", 0.1649, 0.2817, 0.9156]]}, "definitions": "The barrier for holes is the channel's valence edge less the insulator's, and that for electrons is the insulator's conduction edge less the channel's. By our own rule, the glass's valence edge passes over one filled level for every 20 anions, which in oxides usually puts it 0.2 to 0.7 eV under the highest, and with nitrogen can put it further. Its conduction edge passes over up to as many empty levels that are spread over fewer than ten atoms.", "run_times": ["r²SCAN and HSE06 on the channel in our DFT code, 2 runs (3 to 12 atoms): 8 to 30 s each on 16 vCPUs (AMD EPYC, Intel Xeon).", "melt, quench and vibrations of the glass with PET-MAD, 6 runs (129 atoms): 3,215 to 3,412 s each on 4 vCPUs (AMD EPYC).", "r²SCAN relaxation of the glass in our DFT code, 6 runs (129 atoms): 93 to 545 s each on 16 vCPUs (AMD EPYC, Intel Xeon).", "levels of the glass in our DFT code, once with HSE06 and twice with dielectric-dependent PBE0, 6 runs (129 atoms): 276 to 616 s each on 16 vCPUs (AMD EPYC, Intel Xeon).", "melt and quench of the film with PET-MAD, 16 runs (154 atoms): 995 to 3,412 s each on 4 vCPUs (AMD EPYC, Intel Xeon).", "relaxation of the sheet on the film with PET-MAD and D3, 16 runs (190 atoms): 307 to 845 s each on 4 vCPUs (AMD EPYC, Intel Xeon).", "r²SCAN+rVV10 relaxation of the stack in our DFT code, 16 runs (190 atoms): 71 to 178 s each on 16 vCPUs (AMD EPYC, Intel Xeon)."]}